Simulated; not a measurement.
{"formula": "Li2NbBr6", "space_group": "R-3", "property": "magnetic ground state among collinear orders", "method": {"name": "r²SCAN+rVV10", "program": "dft", "known_error": "On insulators without a U in our tests, it told rightly whether a magnet has a net moment or is an antiferromagnet in 124 of 135, missed measured ordered moments by 0.4 μB on average, and gave an order to 9 of 22 that really have none. Its competing phases and elements may have used any of our builds. Put on one zero, their energies agreed within 0.13 meV per atom in nine of ten, but about one magnetic run in fifty ended in another state."}, "notes": ["The moments are spins alone, and a site's is that within a sphere whose radius is about 0.4 of its atom's shortest bond. That holds only a third to three quarters of a 4d or 5d ion's spin.", "Without a U, the gap in r²SCAN+rVV10 of a compound with moments on an open d shell can be several times too narrow."], "caution": "Some of these results are doubtful; see the notes after them.", "values": {"magnetic_order": "ferromagnetic", "kind_of_order_is_decided_in_this_method": false, "net_moment_μB_per_formula_unit": 1.0, "magnetisation_T": 0.05, "site_moments_μB": {"Nb": 0.7}, "list_of_orders_from_another_structure_or_filling": [{"order": "spins opposed in all of the Nb–Nb pairs at 6.57 Å, none at 6.59 Å and all at 7.24 Å", "energy_meV_per_magnetic_atom": -0.2}, {"order": "parallel spins", "energy_meV_per_magnetic_atom": 0}, {"order": "spins opposed in none of the Nb–Nb pairs at 6.57 Å, all at 6.59 Å and half at 7.24 Å", "energy_meV_per_magnetic_atom": 1.3}, {"order": "spins opposed in none of the Nb–Nb pairs at 6.57 Å, none at 6.59 Å and all at 7.24 Å", "energy_meV_per_magnetic_atom": 1.9}]}, "structure": {"cell": {"a": 6.594, "c": 18.497}, "sites": [["Li", "6c", 0, 0, 0.3326], ["Nb", "3a", 0, 0, 0], ["Br", "18f", 0.0018, 0.3203, 0.0811]], "relaxed_in": "r²SCAN+rVV10", "starting_structure": "a calculated one, made by putting other elements into a structure from the Materials Project or the Crystallography Open Database and relaxing it with the learned potential PET-OMat"}, "ground_state": {"method": "r²SCAN+rVV10", "program": "dft", "energy_above_hull_meV_per_atom": 16}, "notes_on_the_results": {"notes": ["By their coarse meshes of k-points, the list's energies can be several meV off.", "The runs in the list of orders had another structure, spin state or filling of the orbitals than the ground state, so their energies don't measure the coupling of its spins.", "The magnetic order is undecided, since the lowest states are too close to rank with confidence. One of them has opposed spins and no net moment, and the values are for another.", "No state is clearly lower than this one, of those found from 12 collinear starts. The list's distances and energies, per Nb, are from rougher runs with fewer k-points, on one structure close to the final one. With the two compared states relaxed and with the full k-points, the best other state lies 0.1 meV per Nb lower. That is so slight that parallel spins are shown by convention. In the rougher runs, an opposed order at −0.2 meV per Nb has a gap in r²SCAN+rVV10 that is 0.25 eV wider than parallel spins'. The list leaves out further states, from +5.5 up.", "Parallel spins gain 77 meV per Nb on leaving the crystal's symmetry, under which the electrons share a degenerate level's orbitals equally. That comes from filling some of those orbitals rather than others, together with the distortion, and mostly from the filling if the atoms hardly move.", "A distortion to a lower symmetry strains the crystal by up to 0.5% and shifts atoms by up to 0.02 Å, which is averaged out in the structure that is given. Before that averaging, Nb has 6 Br (2 at 2.57, 2 at 2.58 and 2 at 2.60 Å)."]}}